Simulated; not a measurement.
{"formula": "CaCu2Si2", "space_group": "P4/nmm", "property": "optical response and colour of a metal", "method": {"name": "r²SCAN", "program": "dft", "known_error": "In our tests on 21 metals, its reflectance near 633 nm missed the measured one by 4 percentage points in the median, but by 19 to 28 in copper, TiN and AuAl₂, and in an earlier test by 38 in VN."}, "notes": ["The spectrum is that of independent particles, without local fields or spin–orbit coupling. The free electrons' damping isn't calculated, but taken as 0.1 eV. The transitions between bands are smeared by 0.1 eV, and their lifetimes, which would smooth peaks and dips, are left out.", "A reflectance is a flat surface's at normal incidence, and the colour is that of its mirror reflection in daylight. They and ε are means over polarisations. The film is free-standing and has that mean ε, and the sunlight is AM1.5G. The sphere is far smaller than the wavelength, and a value for a range is a mean over photon energy. The dip is the lowest clear local minimum from 390 to 750 nm, and its place is only rough.", "r²SCAN puts the filled d bands of Cu too high, so any transitions from them begin too low, in a true metal by some tenths of an eV.", "The lowest plasmon is taken as the first energy at which ε₁ rises through zero with an ε₂ under 2, or under 5 if that zero is sharp. The strongest peak of energy loss can lie far higher. Over 8 eV ε₁ often grazes zero, so the plasmon can be many eV wide, and another zero could have counted. Its energy hasn't been tested against measurement."], "structure": {"origin_choice": 2, "cell": {"a": 3.99, "c": 10.027}, "sites": [["Ca", "2c", 0.25, 0.25, 0.2467], ["Cu", "2a", 0.75, 0.25, 0], ["Cu", "2c", 0.25, 0.25, 0.633], ["Si", "2b", 0.75, 0.25, 0.5], ["Si", "2c", 0.25, 0.25, 0.8702]], "relaxed_in": "r²SCAN", "starting_structure": "a calculated one from the Alexandria database"}, "values": {"unscreened_plasma_energy_of_free_electrons_eV": 6.08, "least_unscreened_plasma_energy_over_polarisations_eV": 5.57, "polarisation_of_plasmon_and_onset": "across c", "lowest_plasmon_eV": 15.43, "interband_onset_eV": null, "reflectance_percent": {"450 nm": 38, "550 nm": 50, "633 nm": 56, "650 nm": 59}, "permittivity_at_633_nm": {"ε1": -4.7, "ε2": 12}, "dip_in_reflectance": {"wavelength_nm": 460, "reflectance_percent": 38}, "interband_ε2": {"0.5 eV": 50, "0.75 eV": 26, "1 eV": 19, "1.25 eV": 15, "1.5 eV": 13, "2 eV": 12, "3 eV": 9.8, "5 eV": 8.2}, "plasmonic_quality_−ε1/ε2_at_633_nm": 0.41, "colour_CIELAB": {"L*": 77, "a*": 0, "b*": 13, "C*": 13}, "sunlight_absorbed_by_an_opaque_piece_percent": 37, "daylight_through_a_10_nm_film_percent": 38, "width_of_hyperbolic_range_eV": 0.0, "absorption_of_a_small_sphere_in_water_um2_per_um3": {"400 to 700 nm": 24, "700 to 1350 nm": 6.2}, "mean_interband_ε2_from_800_to_2500_nm": 22}, "ground_state": {"method": "r²SCAN", "program": "dft", "energy_above_hull_meV_per_atom": 61, "magnetic_order": "none"}, "notes_on_the_results": {"notes": ["The free electrons' plasma energy is 6.08 eV (6.3 across c and 5.6 along c). The plasmon is given for light polarised across c, where the crystal conducts best. That polarisation's ε₁ first rises through zero at 2.76 eV, but with an ε₂ of 9.0 that is too damped to count as a plasmon. The lowest zero that is sharp, or has little loss, is the plasmon at 15.43 eV.", "Up to 8 eV, the mean ε₂ of the transitions between bands has a local peak of 11 at 3.4 eV. For light polarised across c, the ε₂ of the transitions between bands is already over 1 at 0.3 eV, the lowest energy that is looked at, so no onset is given. A clear window, in which it stays under 1 just above the plasmon, is looked for only where the plasmon lies under 5 eV.", "Between 0.5 and 5 eV, a small sphere of it in water absorbs with its most prominent peak at 2.56 eV, where its cross-section for each volume is 30 μm² per μm³ and ε is −3.1 + 8.0i for the polarisation that absorbs most. By 5 eV that cross-section has risen further, to 65. The sphere's plasmon needs ε₁ near −3.5 and a small ε₂.", "From 3.36 eV to 4.25 eV, ε₁ is negative for one polarisation and positive for another, and that is the widest of several such stretches. But to count as hyperbolic it has to be larger in size than ε₂ in both, and no such range is 0.05 eV wide. Within that stretch it comes nearest at 3.87 eV, where ε is −1.9 + 11i across c and 2.1 + 12i along c.", "The remaining notes are on the crystal's structure and ground state.", "The crystal lies 61 meV per atom above another structure of this formula, a measured one (COD 7222657) in space group I4/mmm."]}, "run_times": {"this_property": ["r²SCAN single point with independent-particle optics (10 atoms, 384 k-points, 192-point k-mesh for the optics, 117 bands, k·p interpolation between the k-points): 91 s on 4 vCPUs (Intel Xeon)."]}}